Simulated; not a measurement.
{"material": "Na₀.₅Ag₀.₅NbO₃/PbHf₀.₂₅Ge₀.₇₅O₃ on CaSnO₃(001)", "family": "junctions of perovskite oxides", "design": {"substrate": "CaSnO3", "face": "001", "first": "Na0.5Ag0.5NbO3", "second": "PbHf0.25Ge0.75O3"}, "junction": "Na₀.₅Ag₀.₅NbO₃/PbHf₀.₂₅Ge₀.₇₅O₃ on CaSnO₃(001)", "structure": "perovskite", "substrate": "CaSnO₃", "face": "(001)", "method": {"program": "dft", "version": "0.2.0 for most permittivities and relaxations of superlattices", "settings": "PAW at 520 eV. Each layer is relaxed in r²SCAN as a strained bulk crystal. Its band edges are those of a dielectric-dependent hybrid, which is PBE0 with its share of exact exchange set once to the inverse of the layer's electronic permittivity in r²SCAN. r²SCAN adds the shifts from a finer k-mesh and from spin–orbit coupling. The potentials at the atoms of an r²SCAN superlattice line up the two layers, whose middles are held while the interfaces relax, and the barriers are the mean of its two interfaces'."}, "check_against_measurements": {"summary": "The barrier for holes was compared with five measured junctions (Schafranek et al., 2011; Treske et al., 2015; Baniecki et al., 2017; Kim et al., 2019; Hoffmann et al., 2026), which are too few for a verdict. Two of the five are photoemission values that their authors think 0.3 and 0.4 eV too small, and two more junctions were left out since laboratories disagree. Its mean error was 0.58 eV in a value, more than the measured values' mean size of 0.34 eV, and 0.43 eV in a change between two junctions, which beats predicting no change (0.73 eV) only through one of the five. Two barriers calculated as 1.1 eV were measured as 0.16 and 0.30 eV, and one calculated as −0.54 eV as 0.15 eV. HSE06, which hadn't been chosen beforehand, did better on the same five, with 0.37 eV in a value and 0.16 eV in a change. The barrier for electrons did worse than predicting no change, with a mean error of 1.2 eV on six junctions, whose values were derived from valence offsets and gaps, or from tunnelling fits that their authors call underestimates (Kim et al., 2017 and 2019; Cho et al., 2021). Alloys and the gaps are unchecked.", "properties": {"barrier for holes": {"bar": "missed, with too few cases, an error in a change of 0.43 eV, against a bar of 0.35 and 0.73 for predicting no change, and an error in a value of 0.58 eV, against a bar of 0.17", "least_change_taken_as_resolved": "0.75 eV"}}, "failed": {"barrier for electrons": "an error in a change of 0.83 eV, against a bar of 0.13 and 0.27 for predicting no change"}}, "warnings": "An alloy is one small ordered cell, the interfaces are undoped, and the atoms don't vibrate. Whether a layer could be grown, or would relax its strain, separate or take another structure, is untested. Each bulk layer keeps a centre of inversion, so a ferroelectric is calculated unpolarised. The superlattice's free planes can polarise. In five junctions with a titanate, barring their moves in the plane changed the r²SCAN line-up by up to 0.05 eV. Relaxed in the DFT code's r²SCAN, eleven alloys' lattice constants lay from 0.1% below to 0.8% above the interpolated ones, so an alloy's strains can be out by that much. Two B cations in equal amounts are in rock-salt order, whose gap may be far from a random alloy's. The layers share an AO plane at one interface and a BO₂ plane at the other, and the barriers are the mean of the two. Those planes leave no charge even where the cations' valences differ, so any electron gas is left out.", "definitions": "The barrier for electrons is the second layer's conduction edge less the first's, and that for holes is the first's valence edge less the second's. Of the four methods, the last is the result, and the only one that the check against measurements speaks of. The substrate only sets the lattice in the plane. Strain is positive under tension, against a lattice that in an alloy is interpolated linearly between calculated ones.", "barriers_from_the_first_layer_into_the_second_eV": {"r²SCAN": {"electrons": 0.629, "holes": -0.079}, "HSE06": {"electrons": 0.685, "holes": -0.371}, "dielectric-dependent hybrid": {"electrons": 0.629, "holes": -0.206}, "that hybrid with spin–orbit coupling": {"electrons": 0.566, "holes": -0.165}}, "calculated_alignment": "staggered (type II)", "layers": [{"material": "Na₀.₅Ag₀.₅NbO₃", "is_an_ordered_model_of_an_alloy": true, "strains_along_the_cell_vectors_in_the_plane_percent": [1.27, 1.27], "principal_strains_in_the_plane_percent": [1.27, 1.27], "strain_along_the_growth_percent": -0.15, "mean_bonds_A": {"Nb–O": 1.997}, "mean_B_O_B_angles_degrees": {"in the plane": 161.4, "across the plane": 159.8}, "electronic_permittivity_r2scan": 6.35, "share_of_exact_exchange": 0.157, "orbitals_of_the_edges_r2scan": {"valence": {"O 2p": 0.52, "Nb 4d": 0.01, "Ag 4d": 0.463}, "conduction": {"Nb 4d": 1.0}}, "gap_eV": {"r²SCAN": 1.683, "HSE06": 2.67, "dielectric-dependent hybrid": 2.619, "that hybrid with spin–orbit coupling": 2.587}, "structure_before_relaxing_A": {"symbols": ["O", "O", "O", "O", "O", "O", "O", "O", "O", "O", "O", "O", "Nb", "Nb", "Nb", "Nb", "Na", "Ag", "Na", "Ag"], "cell": [[5.593, 0.0, 0.0], [0.0, 5.593, 0.0], [0.0, 0.0, 7.752196]], "positions": [[1.258425, 1.538075, -0.193798], [4.054925, 1.258425, 0.193798], [1.538075, 4.334575, -0.193798], [4.334575, 4.054925, 0.193798], [0.279661, 0.0, 1.938049], [2.516839, 2.7965, 1.938049], [1.258425, 1.538075, 4.069896], [4.054925, 1.258425, 3.682301], [1.538075, 4.334575, 4.069896], [4.334575, 4.054925, 3.682301], [-0.279661, 0.0, 5.814147], [3.076161, 2.7965, 5.814147], [0.0, 0.0, 0.0], [2.7965, 2.7965, 0.0], [0.0, 0.0, 3.876098], [2.7965, 2.7965, 3.876098], [2.7965, 0.0, 1.938049], [0.0, 2.7965, 1.938049], [2.7965, 0.0, 5.814147], [0.0, 2.7965, 5.814147]]}, "structure_after_relaxing_A": {"symbols": ["O", "O", "O", "O", "O", "O", "O", "O", "O", "O", "O", "O", "Nb", "Nb", "Nb", "Nb", "Na", "Ag", "Na", "Ag"], "cell": [[5.593, 0.0, 0.0], [0.0, 5.593, 0.0], [0.0, 0.0, 7.799075]], "positions": [[1.26107, 1.535389, 7.464241], [4.011114, 1.214707, 0.004434], [1.581886, 4.378293, 7.794641], [4.33193, 4.057611, 0.334835], [0.219957, 0.268789, 1.949769], [2.52237, 2.583692, 1.949769], [1.26107, 1.535389, 4.234372], [4.011114, 1.214707, 3.895103], [1.581886, 4.378293, 3.903972], [4.33193, 4.057611, 3.564703], [5.373043, -0.268789, 5.849306], [3.07063, 3.009308, 5.849306], [-0.0, -0.0, -0.0], [2.7965, 2.7965, -0.0], [0.0, -0.0, 3.899538], [2.7965, 2.7965, 3.899538], [2.813246, -0.018027, 1.949769], [0.025184, 2.769928, 1.949769], [2.779754, 0.018027, 5.849306], [-0.025184, 2.823072, 5.849306]]}}, {"material": "PbHf₀.₂₅Ge₀.₇₅O₃", "is_an_ordered_model_of_an_alloy": true, "strains_along_the_cell_vectors_in_the_plane_percent": [1.19, 1.19], "principal_strains_in_the_plane_percent": [1.19, 1.19], "strain_along_the_growth_percent": -0.67, "mean_bonds_A": {"Hf–O": 2.07, "Ge–O": 1.932}, "mean_B_O_B_angles_degrees": {"in the plane": 178.1, "across the plane": 175.4}, "electronic_permittivity_r2scan": 5.86, "share_of_exact_exchange": 0.171, "orbitals_of_the_edges_r2scan": {"valence": {"O 2s": 0.006, "O 2p": 0.678, "Ge 4p": 0.015, "Pb 6s": 0.294, "Pb 6p": 0.006}, "conduction": {"O 2s": 0.141, "O 2p": 0.195, "Hf 6s": 0.032, "Ge 4s": 0.559, "Pb 6s": 0.011, "Pb 6p": 0.054}}, "gap_eV": {"r²SCAN": 2.233, "HSE06": 2.985, "dielectric-dependent hybrid": 3.043, "that hybrid with spin–orbit coupling": 2.988}, "structure_before_relaxing_A": {"symbols": ["O", "O", "O", "O", "O", "O", "O", "O", "O", "O", "O", "O", "Hf", "Ge", "Ge", "Ge", "Pb", "Pb", "Pb", "Pb"], "cell": [[5.593, 0.0, 0.0], [0.0, 5.593, 0.0], [0.0, 0.0, 7.760529]], "positions": [[1.258425, 1.538075, -0.194022], [4.054925, 1.258425, 0.194022], [1.538075, 4.334575, -0.194022], [4.334575, 4.054925, 0.194022], [0.279637, 0.0, 1.940132], [2.516863, 2.7965, 1.940132], [1.258425, 1.538075, 4.074287], [4.054925, 1.258425, 3.686242], [1.538075, 4.334575, 4.074287], [4.334575, 4.054925, 3.686242], [-0.279637, 0.0, 5.820397], [3.076137, 2.7965, 5.820397], [0.0, 0.0, 0.0], [2.7965, 2.7965, 0.0], [0.0, 0.0, 3.880265], [2.7965, 2.7965, 3.880265], [2.7965, 0.0, 1.940132], [0.0, 2.7965, 1.940132], [2.7965, 0.0, 5.820397], [0.0, 2.7965, 5.820397]]}, "structure_after_relaxing_A": {"symbols": ["O", "O", "O", "O", "O", "O", "O", "O", "O", "O", "O", "O", "Hf", "Ge", "Ge", "Ge", "Pb", "Pb", "Pb", "Pb"], "cell": [[5.593, 0.0, 0.0], [-0.0, 5.593, 0.0], [-0.007087, -0.006942, 7.763885]], "positions": [[1.460302, 1.460645, 7.7045], [4.125479, 1.467298, 0.000721], [1.460434, 4.11876, 7.763164], [4.125611, 4.125413, 0.059385], [0.036369, 0.035508, 2.05744], [2.720753, 2.722225, 2.010772], [1.394488, 1.394219, 3.954159], [4.19186, 1.394444, 3.881062], [1.394052, 4.191613, 3.882823], [4.191425, 4.191839, 3.809726], [5.549543, -0.04245, 5.706446], [2.86516, 2.863833, 5.753113], [-0.0, 0.0, 0.0], [2.7965, 2.7965, 0.0], [-0.003544, -0.003471, 3.881943], [2.792956, 2.793029, 3.881943], [2.808595, 0.034591, 2.027004], [0.034926, 2.808371, 2.027007], [2.777318, -0.041533, 5.736882], [-0.042013, 2.777687, 5.736878]]}}], "superlattice": {"thicknesses_A": {"Na₀.₅Ag₀.₅NbO₃": 21.4, "PbHf₀.₂₅Ge₀.₇₅O₃": 25.2}, "atoms_held": [1, 3, 6, 8, 11, 14, 17, 20, 23, 26, 29, 31, 34, 36, 39, 42, 45, 48, 51, 53, 56, 59, 63, 66, 70, 73, 76, 79, 82, 85, 89, 92, 95, 98, 102, 105, 108, 111, 115, 118], "structure_before_relaxing_A": {"symbols": ["O", "O", "O", "O", "O", "O", "O", "O", "O", "O", "O", "O", "O", "O", "O", "O", "O", "O", "O", "O", "O", "O", "O", "O", "O", "O", "O", "O", "O", "O", "O", "O", "O", "Nb", "Nb", "Nb", "Nb", "Nb", "Nb", "Nb", "Nb", "Nb", "Nb", "Nb", "Na", "Na", "Na", "Ag", "Ag", "Ag", "Na", "Na", "Ag", "Ag", "Ag", "O", "O", "O", "O", "O", "O", "O", "O", "O", "O", "O", "O", "O", "O", "O", "O", "O", "O", "O", "O", "O", "O", "O", "O", "O", "O", "O", "O", "O", "O", "O", "O", "O", "O", "O", "O", "O", "O", "O", "Hf", "Hf", "Hf", "Ge", "Ge", "Ge", "Ge", "Ge", "Ge", "Ge", "Ge", "Ge", "Ge", "Pb", "Pb", "Pb", "Pb", "Pb", "Pb", "Pb", "Pb", "Pb", "Pb", "Pb", "Pb", "Pb"], "cell": [[5.593, 0.0, 0.0], [0.0, 5.593, 0.0], [-0.023033, -0.022562, 46.680082]], "positions": [[1.238037, 1.512828, 46.345248], [1.26107, 1.535389, 7.464241], [1.26107, 1.535389, 15.263316], [4.011114, 1.214707, 7.803509], [4.011114, 1.214707, 15.602584], [1.558853, 4.355732, 46.675648], [1.581886, 4.378293, 7.794641], [1.581886, 4.378293, 15.593716], [4.33193, 4.057611, 8.13391], [4.33193, 4.057611, 15.932985], [0.219957, 0.268789, 1.949769], [0.219957, 0.268789, 9.748844], [0.219957, 0.268789, 17.547919], [2.52237, 2.583692, 1.949769], [2.52237, 2.583692, 9.748844], [2.52237, 2.583692, 17.547919], [1.26107, 1.535389, 4.234372], [1.26107, 1.535389, 12.033447], [1.26107, 1.535389, 19.832522], [4.011114, 1.214707, 3.895103], [4.011114, 1.214707, 11.694178], [4.011114, 1.214707, 19.493253], [1.581886, 4.378293, 3.903972], [1.581886, 4.378293, 11.703047], [1.581886, 4.378293, 19.502122], [4.33193, 4.057611, 3.564703], [4.33193, 4.057611, 11.363778], [4.33193, 4.057611, 19.162853], [5.373043, 5.324211, 5.849306], [5.373043, 5.324211, 13.648381], [3.07063, 3.009308, 5.849306], [3.07063, 3.009308, 13.648381], [3.07063, 3.009308, 21.447456], [-0.0, -0.0, -0.0], [-0.0, -0.0, 7.799075], [-0.0, -0.0, 15.59815], [2.7965, 2.7965, 7.799075], [2.7965, 2.7965, 15.59815], [-0.0, -0.0, 3.899538], [-0.0, -0.0, 11.698613], [-0.0, -0.0, 19.497688], [2.7965, 2.7965, 3.899538], [2.7965, 2.7965, 11.698613], [2.7965, 2.7965, 19.497688], [2.813246, 5.574973, 1.949769], [2.813246, 5.574973, 9.748844], [2.813246, 5.574973, 17.547919], [0.025184, 2.769928, 1.949769], [0.025184, 2.769928, 9.748844], [0.025184, 2.769928, 17.547919], [2.779754, 0.018027, 5.849306], [2.779754, 0.018027, 13.648381], [5.567816, 2.823072, 5.849306], [5.567816, 2.823072, 13.648381], [5.567816, 2.823072, 21.447456], [1.465617, 1.465852, 23.329042], [1.45853, 1.45891, 31.092927], [1.451443, 1.451968, 38.856812], [4.123707, 1.465563, 23.389148], [4.11662, 1.458621, 31.153033], [4.109533, 1.451679, 38.916918], [4.125479, 1.467298, 0.000721], [1.465749, 4.123967, 23.387706], [1.458662, 4.117025, 31.151591], [1.451575, 4.110083, 38.915476], [4.123839, 4.123678, 23.447812], [4.116752, 4.116736, 31.211697], [4.109665, 4.109794, 38.975582], [4.125611, 4.125413, 0.059385], [0.034597, 0.033773, 25.445867], [0.02751, 0.026831, 33.209752], [0.020423, 0.019889, 40.973637], [2.718981, 2.72049, 25.399199], [2.711894, 2.713548, 33.163084], [2.704807, 2.706606, 40.926969], [1.392716, 1.392484, 27.342586], [1.385629, 1.385542, 35.106471], [1.378542, 1.3786, 42.870356], [4.190088, 1.392709, 27.269489], [4.183001, 1.385767, 35.033374], [4.175914, 1.378825, 42.797259], [1.39228, 4.189878, 27.27125], [1.385193, 4.182936, 35.035135], [1.378106, 4.175994, 42.79902], [4.189653, 4.190104, 27.198153], [4.182566, 4.183162, 34.962038], [4.175479, 4.17622, 42.725923], [5.554858, 5.555757, 21.330988], [5.547771, 5.548815, 29.094873], [5.540684, 5.541873, 36.858758], [5.533597, 5.534931, 44.622643], [2.863388, 2.862098, 29.14154], [2.856301, 2.855156, 36.905425], [2.849214, 2.848214, 44.66931], [-0.001772, -0.001735, 23.388427], [-0.008859, -0.008677, 31.152312], [-0.015946, -0.015619, 38.916197], [2.794728, 2.794765, 23.388427], [2.787641, 2.787823, 31.152312], [2.780554, 2.780881, 38.916197], [2.7965, 2.7965, -0.0], [-0.005316, -0.005206, 27.27037], [-0.012403, -0.012148, 35.034255], [-0.01949, -0.01909, 42.79814], [2.791184, 2.791294, 27.27037], [2.784097, 2.784352, 35.034255], [2.77701, 2.77741, 42.79814], [2.806823, 0.032856, 25.415431], [2.799736, 0.025914, 33.179316], [2.792649, 0.018972, 40.943201], [0.033154, 2.806636, 25.415434], [0.026067, 2.799694, 33.179319], [0.01898, 2.792752, 40.943204], [2.782633, 5.556674, 21.361424], [2.775546, 5.549732, 29.125309], [2.768459, 5.54279, 36.889194], [2.761372, 5.535848, 44.653079], [5.549215, 2.775952, 29.125305], [5.542128, 2.76901, 36.88919], [5.535041, 2.762068, 44.653075]]}, "structure_after_relaxing_A": {"symbols": ["O", "O", "O", "O", "O", "O", "O", "O", "O", "O", "O", "O", "O", "O", "O", "O", "O", "O", "O", "O", "O", "O", "O", "O", "O", "O", "O", "O", "O", "O", "O", "O", "O", "Nb", "Nb", "Nb", "Nb", "Nb", "Nb", "Nb", "Nb", "Nb", "Nb", "Nb", "Na", "Na", "Na", "Ag", "Ag", "Ag", "Na", "Na", "Ag", "Ag", "Ag", "O", "O", "O", "O", "O", "O", "O", "O", "O", "O", "O", "O", "O", "O", "O", "O", "O", "O", "O", "O", "O", "O", "O", "O", "O", "O", "O", "O", "O", "O", "O", "O", "O", "O", "O", "O", "O", "O", "O", "Hf", "Hf", "Hf", "Ge", "Ge", "Ge", "Ge", "Ge", "Ge", "Ge", "Ge", "Ge", "Ge", "Pb", "Pb", "Pb", "Pb", "Pb", "Pb", "Pb", "Pb", "Pb", "Pb", "Pb", "Pb", "Pb"], "cell": [[5.593, 0.0, 0.0], [0.0, 5.593, 0.0], [-0.023033, -0.022562, 46.680082]], "positions": [[1.404212, 1.440029, 46.508584], [1.26107, 1.535389, 7.464241], [1.244923, 1.552202, 15.2215], [4.011114, 1.214707, 7.803509], [3.976379, 1.166806, 15.59975], [1.421834, 4.202645, 46.618142], [1.581886, 4.378293, 7.794641], [1.608088, 4.402144, 15.568487], [4.33193, 4.057611, 8.13391], [4.368122, 4.019236, 15.945273], [0.214164, 0.133073, 1.962106], [0.219957, 0.268789, 9.748844], [0.259996, 0.288488, 17.512928], [2.590856, 2.706732, 1.89584], [2.52237, 2.583692, 9.748844], [2.504564, 2.598656, 17.524096], [1.19796, 1.587344, 4.162063], [1.26107, 1.535389, 12.033447], [1.205149, 1.620349, 19.790254], [3.959702, 1.1508, 3.849584], [4.011114, 1.214707, 11.694178], [3.98627, 1.203082, 19.400441], [1.66522, 4.442922, 3.939834], [1.581886, 4.378293, 11.703047], [1.651574, 4.446897, 19.437459], [4.426828, 3.986176, 3.588755], [4.33193, 4.057611, 11.363778], [4.363187, 4.045254, 19.151452], [5.375177, 5.323983, 5.84607], [5.373043, 5.324211, 13.648381], [3.063157, 2.947238, 5.838531], [3.07063, 3.009308, 13.648381], [3.001447, 2.945023, 21.443783], [-0.065558, -0.007468, 0.088993], [0.0, 0.0, 7.799075], [0.17352, 0.034487, 15.548758], [2.7965, 2.7965, 7.799075], [2.983518, 2.77875, 15.622794], [-0.035944, 0.179604, 3.953093], [0.0, 0.0, 11.698613], [-0.144953, -0.032648, 19.404227], [2.841325, 2.994521, 3.821501], [2.7965, 2.7965, 11.698613], [2.637368, 2.800818, 19.512246], [2.711947, 5.727023, 1.88651], [2.813246, 5.574973, 9.748844], [2.801008, 5.572153, 17.498193], [0.074977, 2.830084, 1.86785], [0.025184, 2.769928, 9.748844], [0.059179, 2.769102, 17.531318], [2.759737, 0.135656, 5.852462], [2.779754, 0.018027, 13.648381], [5.585901, 2.8648, 5.860652], [5.567816, 2.823072, 13.648381], [5.529893, 2.791105, 21.589894], [1.463991, 1.495622, 23.24306], [1.45853, 1.45891, 31.092927], [1.429553, 1.487647, 38.902952], [4.115435, 1.476694, 23.434226], [4.11662, 1.458621, 31.153033], [4.11112, 1.462063, 38.893293], [4.165508, 1.448482, 0.075653], [1.516141, 4.188207, 23.384359], [1.458662, 4.117025, 31.151591], [1.473995, 4.140188, 38.9335], [4.115782, 4.158044, 23.555318], [4.116752, 4.116736, 31.211697], [4.102878, 4.123888, 38.955025], [4.157661, 4.21016, 0.157967], [0.081278, 0.097295, 25.4611], [0.02751, 0.026831, 33.209752], [-0.002502, 0.077872, 41.008732], [2.777028, 2.848866, 25.428226], [2.711894, 2.713548, 33.163084], [2.706284, 2.871552, 40.96704], [1.352265, 1.414303, 27.381191], [1.385629, 1.385542, 35.106471], [1.474673, 1.567953, 42.918107], [4.188781, 1.497621, 27.274523], [4.183001, 1.385767, 35.033374], [4.29575, 1.419231, 42.82716], [1.45718, 4.228897, 27.307226], [1.385193, 4.182936, 35.035135], [1.285149, 4.347391, 42.869171], [4.251708, 4.279696, 27.203798], [4.182566, 4.183162, 34.962038], [4.060593, 4.215595, 42.774145], [5.500638, 5.404389, 21.356604], [5.554083, 5.603937, 29.103992], [5.540684, 5.541873, 36.858758], [5.491283, 5.627106, 44.703971], [2.888187, 2.91298, 29.145896], [2.856301, 2.855156, 36.905425], [2.85864, 2.932717, 44.758257], [-0.018477, 0.009007, 23.403913], [-0.008859, -0.008677, 31.152312], [-0.04673, -0.020573, 38.936633], [2.787748, 2.801921, 23.381816], [2.787641, 2.787823, 31.152312], [2.799298, 2.768241, 38.899466], [2.790204, 2.776746, 0.041272], [0.015265, -0.046522, 27.279511], [-0.012403, -0.012148, 35.034255], [-0.149005, -0.123374, 42.851048], [2.690208, 2.675037, 27.289493], [2.784097, 2.784352, 35.034255], [2.942257, 2.653717, 42.85], [2.781732, -0.210078, 25.447936], [2.799736, 0.025914, 33.179316], [2.708462, -0.24664, 40.954677], [-0.193889, 2.733709, 25.442001], [0.026067, 2.799694, 33.179319], [0.206154, 2.651914, 40.988618], [2.711596, 5.58528, 21.577811], [2.769649, 5.419704, 29.146968], [2.768459, 5.54279, 36.889194], [2.647831, 5.421396, 44.728793], [5.455623, 2.709576, 29.138856], [5.542128, 2.76901, 36.88919], [5.754171, 2.657691, 44.727775]]}}, "run_times": ["r²SCAN relaxation of a strained layer in the DFT code, 4 runs (20 atoms): 56 to 105 s each on 16 vCPUs (AMD EPYC).", "r²SCAN bands and permittivity of a strained layer in the DFT code, 2 runs (20 atoms): 139 to 159 s each on 16 vCPUs (Intel Xeon).", "r²SCAN, HSE06, dielectric-dependent hybrid and spin–orbit levels of a strained layer in the DFT code, 2 runs (20 atoms): 145 to 263 s each on 16 vCPUs (Intel Xeon).", "r²SCAN relaxation of the superlattice (120 atoms): 545 s on 16 vCPUs (Intel Xeon)."]}